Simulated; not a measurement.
{"step": "SiHCl3* → SiHCl2* + Cl*", "covered_by": "PF3*, 5 in the cell, or 4.3 a nm²", "face": "CoSi(100)", "about": "Part of a network of reactions for the thermal atomic layer deposition of CoSi on itself. The slab was cut from the crystal at rev-vdW-DF2's lattice (a = 4.419 Å), and is 7.5 Å thick, with its lowest 50% of atoms held and Co and Si outermost. In rev-vdW-DF2 it had the lowest surface energy, by only 1 to 3%, of 29 endings of 6 low-index faces that aren't polar, each in its smallest cell, at chemical potentials midway between those of the film's equilibria with its two neighbouring solids. In rev-vdW-DF2's tests of this slab with Cl, CO and an adatom, a finer k-mesh than the energies' moved an energy of adsorption by up to 0.008 eV (0.5%), a wider cell (where the site was the same) by 0.005 eV (0.3%), and more held layers by 0.01 eV (0.7%), where the percentages are of those energies' mean size. The clean slab has no moment in rev-vdW-DF2, but r²SCAN+rVV10 has a magnetic state that is 20 meV an atom lower, which isn't used.", "method": "Plane-wave PAW DFT in our DFT code. rev-vdW-DF2 made the structures and vibrations, from starts that learned potentials proposed, and r²SCAN+rVV10, optB88-vdW and RPBE are single points on those structures. optB88-vdW is close kin to rev-vdW-DF2, so their agreement shows little. RPBE has no dispersion, so it binds large fragments too weakly, to the slab and to each other. A star marks what is adsorbed. Energies are electronic, with no zero-point energy unless they say so. PET-MAD ran with D3 dispersion. The slab is Co48Si48, with its lowest 48 atoms held, in a cell of 1.17 nm² by 25 Å, with a dipole correction. Its k-mesh is 2×2 shifted for structures and 3×3 for energies, which are extrapolated from a Gaussian smearing of 0.2 eV. Each energy had a search for lower electronic states. rev-vdW-DF2's also tested for a magnet, and the other methods have spin only where it found one. In a bond or a structure the slab's atoms are marked (s) and the layer's (l), and z is from the slab's highest atom under the layer alone. Atoms count as bonded within 1.22 times the sum of their covalent radii plus 0.1 Å, and hollows of different stacking aren't told apart. Wavenumbers are with the slab held still, so by the reduced mass the stretch of a bond to one of its atoms is too low, by up to about half where that atom is much the lighter. The layer is held still too, so the stretch of a heavy atom's bond to one of its light atoms can be several times too low. The layer's copies are spectators, and whatever the equation names is added to them. Every structure has that same count, which stay whole on the slab but are arranged anew, and its energy is taken against the layer alone, as its own search arranged it, which needn't be the lowest way. What is added can squeeze the spectators into the rest of a small cell, which can cost more than on a wide face at this coverage. Only a metal atom that is added, bare or in a complex, may bond to spectators, and not if one of its ligands is their like. Any other bond to one counts as another species, and so as another step. Whether such a layer would form, or last at a process's temperature, isn't tested here. Each reactant and product is at its lowest found, in a cell of its own with the whole layer. But SiHCl3* was sought by landing the free molecule, so a lower form may lie behind a barrier. A path may pass through such a form, and the values still count from the given one.", "the_layer_alone_in_rev-vdW-DF2": {"copies_by_their_bonds": {"P to 1 Co": 5}}, "search": "The learned potential PET-MAD began 18 scans and 40 guesses with the bonds half made, tried tops in 64 further arrangements of the spectators, and refined the lowest. DFT tried 2 of its lowest paths, and a lower one may exist. Moves between sites, of the spectators too, are taken to be faster than the step.", "known_errors": ["Against 15 barriers of small molecules on Ru, Rh, Ir and NiAl, derived from measurements (three are those of functionals that match molecular beams, one of them RPBE), the mean absolute error was 0.41 eV (46% of the mean size) in rev-vdW-DF2, 0.50 (55%) in r²SCAN+rVV10, 0.35 (39%) in optB88-vdW and 0.16 (18%) in RPBE. On average rev-vdW-DF2 put the 7 from the gas 0.56 eV (77%) too low, the 5 splittings on the surface 0.29 eV (31%) too low and the 3 recombinations 0.28 eV (22%) too high. In rev-vdW-DF2, 29 differences between them of over 0.2 eV (0.87 on average) were 58% off, and 86% had the right sign. So rev-vdW-DF2 missed our pass mark (0.2 eV and 25%, with differences under 50% off and 85% right in sign). RPBE met it. Trends between faces are barely tested. No measured case had a halogen, a precursor or a large ligand, or was on Mo or a silicide.", "That check is of clean faces. Among spectators only two values were checked, water's binding among O on Ru and CO's barrier to burning among O on Rh (with 0.44 of a layer, against the measured 0.5), and the mean absolute error was 0.18 eV (20% of the mean size) in rev-vdW-DF2, 0.33 (37%) in r²SCAN+rVV10, 0.18 (21%) in optB88-vdW and 0.27 (30%) in RPBE. These are too few for a pass.", "A lower arrangement may exist. A fragment that is no step's reactant has seldom had such a start.", "Of 161 random states and tops on covered faces, a search twice as long from another seed found one lower by over 0.1 eV for 29 (18%), by 1.12 eV at most, and only a higher one for 25. It found one for 1 of the 2 that had none.", "In 14 random cases with no spin in the narrower cells, VASP's r²SCAN+rVV10 gave the saddles' heights over their two ends within 0.008 eV of this program's on average (1.0% of their mean size), and 0.04 eV at worst."], "outcome": "The top is a saddle that was converged on DFT's forces, with a negative curvature along its mode. DFT relaxations from its two sides gave the structures before and after it. Those could stop at 0.05 eV/Å, so either may be a shelf and no true minimum. The Si–Cl distance is already 2.73 Å in the minimum before this saddle, which is past what counts as a bond. ", "top_above_the_reactants_eV": {"covered": {"rev-vdW-DF2": 1.35, "r²SCAN+rVV10": 1.25, "optB88-vdW": 1.38, "RPBE": 2.57, "range": "1.32 eV, 81% of their mean size (0.13 eV without RPBE)"}}, "top_above_the_free_molecule_eV": {"covered": {"rev-vdW-DF2": 0.7, "r²SCAN+rVV10": 0.48, "optB88-vdW": 0.57, "RPBE": 2.95, "range": "2.47 eV, 210% of their mean size (0.22 eV without RPBE)", "signs": "agree"}, "clean": {"r²SCAN+rVV10": -1.27, "optB88-vdW": -0.98, "RPBE": 0.11}}, "top_above_the_products_eV": {"covered": {"rev-vdW-DF2": 1.79, "r²SCAN+rVV10": 1.84, "optB88-vdW": 1.76, "RPBE": 2.11, "range": "0.35 eV, 19% of their mean size (0.08 eV without RPBE)"}, "clean": {"r²SCAN+rVV10": 0.88, "optB88-vdW": 0.73}}, "reaction_energy_eV": {"covered": {"rev-vdW-DF2": -0.45, "r²SCAN+rVV10": -0.59, "optB88-vdW": -0.38, "RPBE": 0.46, "range": "1.05 eV, 223% of their mean size (0.21 eV without RPBE)", "signs": "differ, but only by RPBE's"}, "clean": {"r²SCAN+rVV10": -0.89, "optB88-vdW": -0.51, "RPBE": -0.68}}, "rise_of_the_top_from_the_clean_face_eV": {"r²SCAN+rVV10": 1.75, "optB88-vdW": 1.54, "RPBE": 2.84, "signs": "agree"}, "rates": {"about": "By transition-state theory, at kT/h over the highest in free energy of the top and the two sides, with no tunnelling, diffusion or count of equivalent paths. Where two fragments meet, a constant is per site, and is to be multiplied by both coverages. The adsorbate's atoms vibrate harmonically on a rigid slab, with imaginary modes and those under 50 cm⁻¹ raised to that, which understates the entropy of what is loosely bound. They leave out the layer's own vibrations and the entropy of its arrangements.", "°C": [200, 300, 400], "forward": {"rev-vdW-DF2_zero_point_change_to_the_top_eV": -0.01, "rev-vdW-DF2_prefactor_over_the_top_at_300_°C_per_s": "1.4e+11", "log10_rate_constant_per_s": {"rev-vdW-DF2": [-3.1, -0.6, 1.1], "r²SCAN+rVV10": [-2.1, 0.2, 1.8], "optB88-vdW": [-3.5, -0.9, 0.9], "RPBE": [-16.1, -11.4, -8.0], "range": [14.0, 11.6, 9.8], "range_without_RPBE": [1.4, 1.1, 0.9]}}, "backward": {"rev-vdW-DF2_zero_point_change_to_the_top_eV": 0.0, "rev-vdW-DF2_prefactor_over_the_top_at_300_°C_per_s": "1.7e+12", "log10_rate_constant_per_s": {"rev-vdW-DF2": [-6.9, -3.6, -1.2], "r²SCAN+rVV10": [-7.4, -4.0, -1.6], "optB88-vdW": [-6.6, -3.3, -1.0], "RPBE": [-10.3, -6.4, -3.6], "range": [3.7, 3.1, 2.6], "range_without_RPBE": [0.8, 0.7, 0.6]}}, "from_the_gas": {"about": "Of an ideal gas that is trapped at every collision, and then either leaves or takes this step, on 15 sites a nm². It assumes a free way to where the path begins, which may be a ready hole in the layer, so the real chance may be orders of magnitude lower.", "collisions_per_site_and_s_at_10_Pa": [6900.0, 6300.0, 5800.0], "log10_chance_per_collision_if_the_way_in_is_free": {"rev-vdW-DF2": [-13.3, -11.8, -10.7], "r²SCAN+rVV10": [-11.0, -9.9, -9.1], "optB88-vdW": [-11.9, -10.7, -9.8], "RPBE": [-37.3, -31.6, -27.6], "range": [26.3, 21.7, 18.5], "range_without_RPBE": [2.3, 1.9, 1.6]}}}, "in_rev-vdW-DF2": {"apart": {"SiHCl3*": "Cl to 1 Co", "Cl*": "Cl to 1 Co and 1 Si", "SiHCl2*": "Cl to 1 Si; Si to 1 Co"}, "along_the_path": {"before": {"eV_against_the_top_on_the_structures_mesh": -0.23, "parting_Si2–Cl4_Å": 2.73, "bonded": "Si to 1 Co; Cl to 1 Co and 1 Si"}, "top": {"eV_against_the_top_on_the_structures_mesh": 0.0, "parting_Si2–Cl4_Å": 2.94, "bonded": "Si to 1 Co; Cl to 1 Si"}, "after": {"eV_against_the_top_on_the_structures_mesh": -0.21, "parting_Si2–Cl4_Å": 3.25, "bonded": "Si to 1 Co; Cl to 1 Si"}}, "at_the_top": {"bonds_to_the_slab_Å": {"Si2–Co(s)": [2.3], "Cl4–Si(s)": [2.14]}, "own_bonds_Å": {"Cl1–Si2": 2.07, "Si2–H3": 1.48, "Si2–Cl5": 2.15}, "bader_charge_e": -0.63, "bader_charges_e": {"Cl1": -0.7, "Si2": 1.99, "H3": -0.58, "Cl4": -0.64, "Cl5": -0.71}, "work_function_eV": {"the_layer_alone": 5.52, "with_it": 5.74}, "wavenumbers_cm-1": "79 87 95 110 135 157 177 207 249 296 410 510 732 816 2214", "to_the_nearest_spectators_Å": ["Cl4–F(l) 2.75", "Cl1–F(l) 2.82", "Si2–F(l) 3.20"], "structure_Å": "Cl1 0.00 0.00 3.60; Si2 0.52 -1.43 2.19; H3 0.13 -2.67 2.90; Cl4 -2.41 -1.33 1.95; Cl5 2.64 -1.41 2.48; Co(s) -0.22 -1.53 0.01; Si(s) -2.50 -0.46 -0.01; F(l) -5.03 -1.30 2.80; F(l) 1.87 2.03 3.02; F(l) 1.62 -4.32 2.97"}}, "notes": ["SiHCl3* is bound differently on the clean face (Si to 1 Co; Cl to 1 Co (×2)), so the two faces' values are of unlike states.", "In RPBE the reactant lies above the free molecule at this structure, so barriers and rates from that state mean little there."], "doubts": ["Some of these results are doubtful; see the notes after them."], "notes_on_the_results": {"doubts": ["In rev-vdW-DF2 1 of 6 starts of SiHCl3* didn't stay as they were. The lowest of those became SiHCl2* + Cl*, 1.11 eV above the given state, which may be short-lived.", "SiHCl3* on the clean face has a pose 0.54 eV lower in rev-vdW-DF2 that counts as broken, though its Si–H distance is only 1.91 Å, so its energy depends on where a bond is taken to end.", "In rev-vdW-DF2 4 of 5 starts of SiHCl3* on the clean face didn't stay as they were. The lowest of those became SiCl3* + H*, 0.54 eV below the given state, which may be short-lived.", "On PET-MAD 16 of 112 starts of SiHCl3* on the clean face broke up, so it may split as it lands. Its state is only the lowest that stayed whole.", "On a rigid slab the saddle has no imaginary mode, so its lowest one is left out of the rates."]}, "run_times": ["a search for a fragment's layers with the learned potential PET-MAD (132 atoms): 3,594 s on 16 vCPUs (AMD EPYC).", "anneals by molecular dynamics, and relaxations with a learned potential, and not DFT (116 atoms): 90 s on one shared H100.", "relaxations with a learned potential, and not DFT (116 atoms): 2 s on one shared H100.", "rev-vdW-DF2 relaxation of a slab in our DFT code, 4 runs (116 atoms): 132 to 266 s each on 16 vCPUs (AMD EPYC).", "rev-vdW-DF2 single point on a slab in our DFT code, with a search for lower electronic states, 3 runs (116 to 121 atoms): 25 to 815 s each on 16 vCPUs (AMD EPYC).", "a search for a fragment's poses with the learned potential PET-MAD (101 atoms): 1,091 s on 16 vCPUs (AMD EPYC).", "a search for a step's saddles with the learned potential PET-MAD, 2 runs (101 to 121 atoms): 1,135 to 2,514 s each on 16 vCPUs (AMD EPYC, Intel Xeon).", "a search for a fragment's poses among spectators with the learned potential PET-MAD (121 atoms): 1,308 s on 16 vCPUs (AMD EPYC).", "rev-vdW-DF2 search for a saddle and its ends in our DFT code, with the learned potential PET-MAD choosing the steps, 3 runs (121 atoms): 237 to 1,858 s each on 16 vCPUs (AMD EPYC, Intel Xeon).", "r²SCAN+rVV10 single point on a slab in our DFT code, with a search for lower electronic states, 2 runs (116 to 121 atoms): 342 to 418 s each on 16 vCPUs (Intel Xeon).", "optB88-vdW single point on a slab in our DFT code, with a search for lower electronic states, 2 runs (116 to 121 atoms): 64 to 99 s each on 16 vCPUs (AMD EPYC).", "RPBE single point on a slab in our DFT code, with a search for lower electronic states, 2 runs (116 to 121 atoms): 47 to 59 s each on 16 vCPUs (AMD EPYC).", "rev-vdW-DF2 force constants of an adsorbate by finite differences in our DFT code (121 atoms): 745 s on 16 vCPUs (Intel Xeon)."]}